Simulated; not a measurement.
{"formula": "NaBr·2H2O", "space_group": "P2_1/c", "property": "dielectric response", "method": {"name": "r²SCAN perturbation theory for the field, and r²SCAN+rVV10 finite displacements for the vibrations, at 0 K", "program": "dft"}, "notes": ["Harmonic stretches of bonds to H lie several per cent above the real ones.", "Any group that turns in the real crystal, and would add to the static permittivity, is held here in one orientation.", "The indices and the reflectance, at normal incidence, hold well below the gap and above the vibrations, and the polarisability is by Clausius and Mossotti's relation. A single permittivity is a mean over directions, and the single index and the reflectance follow from the mean electronic permittivity. The principal indices are listed lowest first, and the birefringence is their spread.", "Tensors have x along a and y in the plane of a and b, and a Born tensor is that of the atom at its site's listed position, with a row for each direction of the field. An element's sites are numbered in the structure's order.", "The listed frequencies are harmonic, at Γ and transverse, with each degenerate set given once. Stability away from Γ wasn't calculated.", "The remaining notes are on the crystal's structure and ground state.", "The gap in r²SCAN+rVV10 is typically 20 to 30% too narrow, by our tests."], "values": {"static_permittivity": 4.81, "electronic_permittivity": 2.36, "ionic_permittivity": 2.45, "refractive_index": 1.54, "principal_refractive_indices": [1.527, 1.534, 1.548], "birefringence": 0.02, "reflectance_below_the_gap": 0.045, "electronic_polarisability_Å3_per_formula_unit": 7.52, "static_permittivity_tensor": [[4.09, 0, -0.32], [0, 5.42, 0], [-0.32, 0, 4.92]], "electronic_permittivity_tensor": [[2.33, 0, -0.01], [0, 2.35, 0], [-0.01, 0, 2.39]], "born_charges_e": [{"site": "Na", "mean": 1.09, "tensor": [[1.14, 0.03, 0], [0.05, 1.07, 0.04], [0, 0.05, 1.06]]}, {"site": "O1", "mean": -1.01, "tensor": [[-0.86, 0.07, -0.06], [0.07, -1.16, -0.04], [-0.11, -0.1, -1.01]]}, {"site": "O2", "mean": -1.07, "tensor": [[-1.16, 0.18, 0.22], [0.19, -0.96, -0.1], [0.23, -0.12, -1.08]]}, {"site": "H1", "mean": 0.54, "tensor": [[0.31, -0.19, -0.02], [-0.12, 0.91, 0.18], [-0.01, 0.19, 0.39]]}, {"site": "H2", "mean": 0.54, "tensor": [[0.36, -0.07, -0.25], [-0.06, 0.4, 0.22], [-0.27, 0.25, 0.86]]}, {"site": "H3", "mean": 0.47, "tensor": [[0.4, 0.06, 0.11], [0.02, 0.38, -0.13], [0.15, -0.08, 0.62]]}, {"site": "H4", "mean": 0.51, "tensor": [[0.82, 0.29, -0.03], [0.3, 0.44, 0.05], [-0.03, 0.05, 0.27]]}, {"site": "Br", "mean": -1.07, "tensor": [[-1.02, 0.07, 0.03], [0.08, -1.09, -0.04], [0.04, -0.04, -1.11]]}], "infrared_active_frequencies_cm-1": [46, 57, 63, 95, 97, 112, 113, 128, 131, 155, 159, 187, 193, 198, 208, 218, 221, 249, 251, 278, 278, 402, 415, 469, 481, 503, 515, 545, 571, 609, 611, 651, 666, 1613, 1613, 1642, 1645, 3504, 3505, 3510, 3524, 3578, 3593, 3668, 3673], "permittivity_that_each_adds": [0.16, 0.04, 0.11, 0.14, 0.26, 0.09, 0.19, 0.33, 0.0, 0.01, 0.02, 0.14, 0.05, 0.05, 0.04, 0.01, 0.07, 0.03, 0.02, 0.01, 0.02, 0.09, 0.16, 0.12, 0.01, 0.1, 0.01, 0.01, 0.0, 0.01, 0.04, 0.04, 0.01, 0.01, 0.0, 0.0, 0.0, 0.0, 0.01, 0.0, 0.01, 0.01, 0.01, 0.0, 0.01], "other_optical_frequencies_cm-1": [46, 52, 63, 68, 68, 90, 94, 99, 113, 125, 140, 149, 156, 158, 175, 178, 205, 206, 214, 220, 253, 254, 279, 282, 403, 432, 438, 465, 497, 506, 548, 555, 567, 592, 640, 657, 1643, 1644, 1655, 1659, 3503, 3505, 3525, 3526, 3557, 3558, 3660, 3662], "highest_polar_longitudinal_frequency_cm-1": 3687}, "measured": ["Measured: refractive index 1.5128 (at 589 nm, least principal value).", "Measured: refractive index 1.5252 (at 589 nm, greatest principal value)."], "structure": {"cell": {"a": 6.553, "b": 10.271, "c": 6.637, "beta": 115.31}, "sites": [["Na", "4e", 0.0099, 0.1674, 0.4533], ["O", "4e", 0.2073, 0.6851, 0.8303], ["O", "4e", 0.2211, 0.0115, 0.7234], ["H", "4e", 0.2183, 0.5969, 0.7807], ["H", "4e", 0.2434, 0.0405, 0.8714], ["H", "4e", 0.3609, 0.7036, 0.9373], ["H", "4e", 0.3707, 0.5135, 0.2392], ["Br", "4e", 0.2948, 0.1195, 0.2182]], "relaxed_in": "r²SCAN+rVV10", "starting_structure": "a calculated one from the Materials Project"}, "ground_state": {"method": "r²SCAN+rVV10", "program": "dft", "energy_above_hull_meV_per_atom": 0, "magnetic_order": "none"}, "notes_on_the_results": {"notes": ["Light that passes straight through the layers has indices of 1.534 and 1.546, which differ by 0.012.", "For a field straight across the layers the static permittivity is 4.00. Of the 2.45 that the ions add to the mean permittivity, 0.33 comes from the vibration at 128 cm⁻¹ (kinetic energy 37% Na, 36% Br and 24% O) and 0.26 from that at 97 cm⁻¹ (34% O, 32% Na and 30% Br). The lowest vibration that adds 0.1 or more is at 46 cm⁻¹ (65% Br, 20% O and 12% Na), and adds 0.16. The polar vibrations' mean frequency, weighted by what each adds and taken over inverse squares, is 107 cm⁻¹.", "The lowest optical vibration's kinetic energy is 70% Br and 19% O, and the highest one's 94% H.", "The structure's symmetry forbids piezoelectricity."], "on_the_method": {"known_error": "In our tests against measurements, in r²SCAN, electronic permittivities of main-group and closed-shell compounds were typically 4% too high (65 crystals), and static ones under 20 were 4% off (85, mostly measured at room temperature), but no tested crystal was molecular or hydrogen-bonded."}}, "run_times": {"this_property": ["r²SCAN+rVV10 finite-difference Γ-point phonons with their ground state (32 atoms, 24 k-points): 2.5 min on 16 vCPUs (AMD EPYC).", "r²SCAN DFPT permittivity and Born charges with their ground state (32 atoms, 24 k-points, further k-points of its own for the field's response): 20 s on 16 vCPUs (AMD EPYC).", "Together these used 45 vCPU-minutes."]}}